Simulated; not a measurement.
{"series": "Hyperfine couplings: oxygen vacancies in amorphous InGaZnO₄ (cooled at 3 K/ps)", "what_changes": "the site", "about": "These values are gathered from the members' own records, and the series may have further members that aren't given here. A pair of members is compared in the methods that have both. The methods disagree on it if two put it in opposite orders, each by more than any stated margin, and it's otherwise too close to tell if one is within that margin. Signs are counted likewise. A percentage is null where the mean size is within the margin. Agreement between methods doesn't show that they're right.", "quantities": [{"quantity": "the standard deviation of the whole ESR pattern at charge +1, in mT", "methods_and_checks": ["Plane-wave PAW DFT in VASP 6.6.1, with the potentials In_d, Ga_d_GW, Zn, O and H, at 450 eV, in a periodic amorphous cell of about 72 metal atoms, made self-consistent at the one k-point (¼, ¼, ¼). Each run begins with a rough one in PBEsol, which in a charged cell gives a BRMIX warning, as it starts from neutral atoms. Every run is a single point at a structure that r²SCAN relaxed in our DFT code, in a cell that a learned potential had quenched. A defect's structure is a minimum from a search about one site. It needn't be the lowest there, nor its charge the stable one. The cell has one defect for about 100 O, and a uniform background cancels any charge. Its O are matched to the perfect film's by the least movement, which also names any vacant site, and a distance from the defect is from the nearest of that site and its H. r²SCAN and LAK are meta-GGAs, and HSE06 is a screened hybrid. A hyperfine coupling, as ESR or ENDOR sees it, is between the cell's one unpaired electron and a nucleus, with the atoms at rest, scalar relativity and no spin–orbit coupling. It has an isotropic (Fermi contact) part and a dipolar one, and its principal values include both. The core's polarisation is included for O, and left out for the metals. The nuclear g-factors are 5.586 for ¹H, −0.758 for ¹⁷O, 1.231 for ¹¹⁵In, 1.344 for ⁶⁹Ga and 0.350 for ⁶⁷Zn, from PySCF's table. An atom's spin is that within its own sphere, so the atoms' spins add up to less than one, and H's small sphere holds only about 37% of a neutral H atom's. The spread is the share of the atoms over which the spin lies, by the participation ratio of their spins' sizes. The pattern's standard deviation is that in field of all the ESR lines together, resolved splittings included, from the couplings of all the cell's In, Ga and H, taken as those isotopes, over all directions, at a g of 2 and in a much greater field. It isn't one line's width, and where one nucleus gives most of it, ESR may see separate lines. In, Ga and Zn count as bonded to O within 2.65, 2.35 and 2.5 Å, and to H within 2.45, 2.2 and 2.25, and H to O within 1.3. Such a form is almost never the stable one, and many sites have none. Of about 2,100, 99% lay over the mean of the two neighbouring charges in HSE06, and a neutral H atom by 1.7 to 3.2 eV. In eight small radicals in r²SCAN, each element's largest principal values were on average within 3% of those of PySCF with all electrons. In another, whose spin lies in a p orbital of O, r²SCAN's isotropic part there was 50% too large, and HSE06's 4%. At a Zn with spin in its d shell, the core's term that is left out can exceed the isotropic coupling. In six defects' cells in r²SCAN, four k-points moved the largest isotropic coupling by at most 3%, though in three the gap closed, so a larger cell, which wasn't tried, might not hold the electron so. LAK's and HSE06's values are at r²SCAN's structure, and would differ at their own. No second code has repeated a film. Against the largest principal values at ten nuclei, of interstitial Zn in ZnSe, H in CaF₂, muonium in MgO and the radicals ZnH, GaO and InO, HSE06's median miss was 5%, with eight within 30%, which passes our bars of 15% and three quarters. r²SCAN's was 5%, and LAK's 6%. But the only Ga and In among them, in GaO and InO, were 46 and 68% too small in HSE06, 30 and 44% in r²SCAN, and 10 and 12% in LAK. We found no measured coupling of a vacancy, or in a film."], "members": [{"member": "cell 1, site 100", "note": "Its form lies over another that a wider search found at its site.", "r²SCAN": 58.6, "LAK": 62.5, "HSE06": 62.3}, {"member": "cell 1, site 100, from a later search", "r²SCAN": 55.1, "LAK": 58.0, "HSE06": 58.2}, {"member": "cell 1, site 114", "r²SCAN": 646.5, "LAK": 681.7, "HSE06": 670.0}, {"member": "cell 1, site 120", "r²SCAN": 58.3, "LAK": 58.2, "HSE06": 59.0}, {"member": "cell 1, site 140", "r²SCAN": 79.8, "LAK": 83.0, "HSE06": 83.2}, {"member": "cell 2, site 106", "r²SCAN": 89.1, "LAK": 93.8, "HSE06": 92.3}, {"member": "cell 2, site 154", "r²SCAN": 46.1, "LAK": 45.7, "HSE06": 45.3}, {"member": "cell 2, site 90", "r²SCAN": 57.2, "LAK": 59.1, "HSE06": 60.1}, {"member": "cell 2, site 92", "r²SCAN": 351.8, "LAK": 346.5, "HSE06": 374.6}, {"member": "cell 3, site 72", "note": "Its form is shallow in r²SCAN, and may ionise in a larger cell.", "r²SCAN": 57.5, "LAK": 57.5, "HSE06": 58.8}, {"member": "cell 3, site 85", "r²SCAN": 53.5, "LAK": 54.4, "HSE06": 54.3}, {"member": "cell 4, site 108", "note": "Its form is shallow in r²SCAN, and may ionise in a larger cell. Its form lies over another that a wider search found at its site.", "r²SCAN": 87.6, "LAK": 91.7, "HSE06": 89.7}, {"member": "cell 4, site 108, from a later search", "note": "Its form is shallow in r²SCAN, and may ionise in a larger cell.", "r²SCAN": 89.2, "LAK": 93.4, "HSE06": 91.5}, {"member": "cell 4, site 151", "r²SCAN": 105.6, "LAK": 111.0, "HSE06": 109.0}, {"member": "cell 4, site 88", "note": "Its form is shallow in r²SCAN, and may ionise in a larger cell.", "r²SCAN": 361.2, "LAK": 365.3, "HSE06": 388.2}, {"member": "cell 4, site 98", "r²SCAN": 245.2, "LAK": 243.3, "HSE06": 269.1}, {"member": "cell 5, site 112", "note": "Its form is shallow in r²SCAN, and may ionise in a larger cell.", "r²SCAN": 248.0, "LAK": 252.3, "HSE06": 276.6}, {"member": "cell 5, site 127", "r²SCAN": 198.7, "LAK": 184.4, "HSE06": 212.4}, {"member": "cell 5, site 91", "note": "Its form is shallow in r²SCAN, and may ionise in a larger cell.", "r²SCAN": 307.2, "LAK": 307.5, "HSE06": 352.8}, {"member": "cell 6, site 148", "r²SCAN": 102.7, "LAK": 103.9, "HSE06": 105.0}, {"member": "cell 6, site 91", "note": "Its form is shallow in r²SCAN, and may ionise in a larger cell.", "r²SCAN": 540.6, "LAK": 535.8, "HSE06": 592.8}, {"member": "cell 7, site 105", "r²SCAN": 115.7, "LAK": 109.7, "HSE06": 126.0}, {"member": "cell 7, site 75", "r²SCAN": 278.7, "LAK": 267.3, "HSE06": 294.7}, {"member": "cell 7, site 81", "note": "Its form lies over another that a wider search found at its site.", "r²SCAN": 122.2, "LAK": 127.7, "HSE06": 127.6}, {"member": "cell 7, site 81, from a later search", "note": "Its form is shallow in r²SCAN, and may ionise in a larger cell.", "r²SCAN": 102.0, "LAK": 104.3, "HSE06": 107.1}, {"member": "cell 8, site 120", "r²SCAN": 97.3, "LAK": 99.7, "HSE06": 100.0}, {"member": "cell 8, site 156", "note": "Its form is shallow in r²SCAN, and may ionise in a larger cell.", "r²SCAN": 276.2, "LAK": 280.5, "HSE06": 316.5}, {"member": "cell 8, site 166", "note": "Its form is shallow in r²SCAN, and may ionise in a larger cell.", "r²SCAN": 441.5, "LAK": 450.5, "HSE06": 484.2}, {"member": "cell 8, site 93", "note": "Its form lies over another that a wider search found at its site.", "r²SCAN": 45.0, "LAK": 40.0, "HSE06": 51.0}, {"member": "cell 8, site 93, from a later search", "r²SCAN": 46.1, "LAK": 46.3, "HSE06": 46.9}], "agreement": {"margin": 1.0, "all methods": {"on_each_member's_sign": {"agree": 30, "disagree": 0}, "on_each_pair's_order": {"agree": 422, "disagree": 5, "too_close_to_tell": 8}}, "LAK against r²SCAN": {"on_each_member's_sign": {"agree": 30, "disagree": 0}, "on_each_pair's_order": {"agree": 424, "disagree": 2, "too_close_to_tell": 9}, "mean_difference": 1.69, "mean_absolute_difference_as_percent_of_the_mean_size": 2.8, "mean_absolute_difference_in_changes_between_members_as_percent_of_their_mean_size": 4.5}, "HSE06 against r²SCAN": {"on_each_member's_sign": {"agree": 30, "disagree": 0}, "on_each_pair's_order": {"agree": 423, "disagree": 4, "too_close_to_tell": 8}, "mean_difference": 13.2, "mean_absolute_difference_as_percent_of_the_mean_size": 7.4, "mean_absolute_difference_in_changes_between_members_as_percent_of_their_mean_size": 9.8}}}, {"quantity": "⁶⁹Ga's isotropic coupling at the metal with the most spin at charge +1, in MHz", "methods_and_checks": ["Plane-wave PAW DFT in VASP 6.6.1, with the potentials In_d, Ga_d_GW, Zn, O and H, at 450 eV, in a periodic amorphous cell of about 72 metal atoms, made self-consistent at the one k-point (¼, ¼, ¼). Each run begins with a rough one in PBEsol, which in a charged cell gives a BRMIX warning, as it starts from neutral atoms. Every run is a single point at a structure that r²SCAN relaxed in our DFT code, in a cell that a learned potential had quenched. A defect's structure is a minimum from a search about one site. It needn't be the lowest there, nor its charge the stable one. The cell has one defect for about 100 O, and a uniform background cancels any charge. Its O are matched to the perfect film's by the least movement, which also names any vacant site, and a distance from the defect is from the nearest of that site and its H. r²SCAN and LAK are meta-GGAs, and HSE06 is a screened hybrid. A hyperfine coupling, as ESR or ENDOR sees it, is between the cell's one unpaired electron and a nucleus, with the atoms at rest, scalar relativity and no spin–orbit coupling. It has an isotropic (Fermi contact) part and a dipolar one, and its principal values include both. The core's polarisation is included for O, and left out for the metals. The nuclear g-factors are 5.586 for ¹H, −0.758 for ¹⁷O, 1.231 for ¹¹⁵In, 1.344 for ⁶⁹Ga and 0.350 for ⁶⁷Zn, from PySCF's table. An atom's spin is that within its own sphere, so the atoms' spins add up to less than one, and H's small sphere holds only about 37% of a neutral H atom's. The spread is the share of the atoms over which the spin lies, by the participation ratio of their spins' sizes. The pattern's standard deviation is that in field of all the ESR lines together, resolved splittings included, from the couplings of all the cell's In, Ga and H, taken as those isotopes, over all directions, at a g of 2 and in a much greater field. It isn't one line's width, and where one nucleus gives most of it, ESR may see separate lines. In, Ga and Zn count as bonded to O within 2.65, 2.35 and 2.5 Å, and to H within 2.45, 2.2 and 2.25, and H to O within 1.3. Such a form is almost never the stable one, and many sites have none. Of about 2,100, 99% lay over the mean of the two neighbouring charges in HSE06, and a neutral H atom by 1.7 to 3.2 eV. In eight small radicals in r²SCAN, each element's largest principal values were on average within 3% of those of PySCF with all electrons. In another, whose spin lies in a p orbital of O, r²SCAN's isotropic part there was 50% too large, and HSE06's 4%. At a Zn with spin in its d shell, the core's term that is left out can exceed the isotropic coupling. In six defects' cells in r²SCAN, four k-points moved the largest isotropic coupling by at most 3%, though in three the gap closed, so a larger cell, which wasn't tried, might not hold the electron so. LAK's and HSE06's values are at r²SCAN's structure, and would differ at their own. No second code has repeated a film. Against the largest principal values at ten nuclei, of interstitial Zn in ZnSe, H in CaF₂, muonium in MgO and the radicals ZnH, GaO and InO, HSE06's median miss was 5%, with eight within 30%, which passes our bars of 15% and three quarters. r²SCAN's was 5%, and LAK's 6%. But the only Ga and In among them, in GaO and InO, were 46 and 68% too small in HSE06, 30 and 44% in r²SCAN, and 10 and 12% in LAK. We found no measured coupling of a vacancy, or in a film."], "members": [{"member": "cell 1, site 100, Ga 45 (3 O)", "note": "Its form lies over another that a wider search found at its site.", "r²SCAN": 1451.0, "LAK": 1551.0, "HSE06": 1537.0}, {"member": "cell 1, site 100, from a later search, Ga 45 (3 O)", "r²SCAN": 1350.0, "LAK": 1427.0, "HSE06": 1422.0}, {"member": "cell 1, site 120, Ga 40 (3 O)", "r²SCAN": 1343.0, "LAK": 1379.0, "HSE06": 1372.0}, {"member": "cell 1, site 140, Ga 41 (4 O)", "r²SCAN": 1911.0, "LAK": 2027.0, "HSE06": 2028.0}, {"member": "cell 2, site 106, Ga 29 (3 O)", "r²SCAN": 2212.0, "LAK": 2335.0, "HSE06": 2295.0}, {"member": "cell 2, site 154, Ga 31 (3 O)", "r²SCAN": 1009.0, "LAK": 1003.0, "HSE06": 998.0}, {"member": "cell 2, site 90, Ga 35 (3 O)", "r²SCAN": 1418.0, "LAK": 1468.0, "HSE06": 1494.0}, {"member": "cell 3, site 72, Ga 43 (3 O)", "note": "Its form is shallow in r²SCAN, and may ionise in a larger cell.", "r²SCAN": 1354.0, "LAK": 1390.0, "HSE06": 1422.0}, {"member": "cell 3, site 85, Ga 40 (3 O)", "r²SCAN": 1327.0, "LAK": 1353.0, "HSE06": 1351.0}, {"member": "cell 4, site 108, Ga 37 (3 O)", "note": "Its form is shallow in r²SCAN, and may ionise in a larger cell. Its form lies over another that a wider search found at its site.", "r²SCAN": 2176.0, "LAK": 2287.0, "HSE06": 2235.0}, {"member": "cell 4, site 108, from a later search, Ga 37 (3 O)", "note": "Its form is shallow in r²SCAN, and may ionise in a larger cell.", "r²SCAN": 2218.0, "LAK": 2329.0, "HSE06": 2279.0}, {"member": "cell 4, site 151, Ga 45 (3 O)", "r²SCAN": 2638.0, "LAK": 2774.0, "HSE06": 2723.0}, {"member": "cell 6, site 148, Ga 47 (3 O)", "r²SCAN": 2446.0, "LAK": 2531.0, "HSE06": 2504.0}, {"member": "cell 7, site 105, Ga 32 (3 O)", "r²SCAN": 1119.0, "LAK": 1161.0, "HSE06": 1133.0}, {"member": "cell 7, site 81, Ga 29 (3 O)", "note": "Its form lies over another that a wider search found at its site.", "r²SCAN": 3026.0, "LAK": 3176.0, "HSE06": 3172.0}, {"member": "cell 7, site 81, from a later search, Ga 29 (3 O)", "note": "Its form is shallow in r²SCAN, and may ionise in a larger cell.", "r²SCAN": 2435.0, "LAK": 2537.0, "HSE06": 2596.0}, {"member": "cell 8, site 120, Ga 31 (3 O)", "r²SCAN": 2270.0, "LAK": 2399.0, "HSE06": 2320.0}, {"member": "cell 8, site 93, Ga 41 (3 O)", "note": "Its form lies over another that a wider search found at its site.", "r²SCAN": 542.0, "LAK": 553.0, "HSE06": 554.0}, {"member": "cell 8, site 93, from a later search, Ga 41 (3 O)", "r²SCAN": 1090.0, "LAK": 1118.0, "HSE06": 1118.0}], "agreement": {"margin": 10.0, "all methods": {"on_each_member's_sign": {"agree": 19, "disagree": 0}, "on_each_pair's_order": {"agree": 167, "disagree": 1, "too_close_to_tell": 3}}, "LAK against r²SCAN": {"on_each_member's_sign": {"agree": 19, "disagree": 0}, "on_each_pair's_order": {"agree": 167, "disagree": 0, "too_close_to_tell": 4}, "mean_difference": 77.0, "mean_absolute_difference_as_percent_of_the_mean_size": 4.4, "mean_absolute_difference_in_changes_between_members_as_percent_of_their_mean_size": 7.2}, "HSE06 against r²SCAN": {"on_each_member's_sign": {"agree": 19, "disagree": 0}, "on_each_pair's_order": {"agree": 167, "disagree": 1, "too_close_to_tell": 3}, "mean_difference": 64.1, "mean_absolute_difference_as_percent_of_the_mean_size": 3.7, "mean_absolute_difference_in_changes_between_members_as_percent_of_their_mean_size": 6.6}}}, {"quantity": "¹¹⁵In's isotropic coupling at the metal with the most spin at charge +1, in MHz", "methods_and_checks": ["Plane-wave PAW DFT in VASP 6.6.1, with the potentials In_d, Ga_d_GW, Zn, O and H, at 450 eV, in a periodic amorphous cell of about 72 metal atoms, made self-consistent at the one k-point (¼, ¼, ¼). Each run begins with a rough one in PBEsol, which in a charged cell gives a BRMIX warning, as it starts from neutral atoms. Every run is a single point at a structure that r²SCAN relaxed in our DFT code, in a cell that a learned potential had quenched. A defect's structure is a minimum from a search about one site. It needn't be the lowest there, nor its charge the stable one. The cell has one defect for about 100 O, and a uniform background cancels any charge. Its O are matched to the perfect film's by the least movement, which also names any vacant site, and a distance from the defect is from the nearest of that site and its H. r²SCAN and LAK are meta-GGAs, and HSE06 is a screened hybrid. A hyperfine coupling, as ESR or ENDOR sees it, is between the cell's one unpaired electron and a nucleus, with the atoms at rest, scalar relativity and no spin–orbit coupling. It has an isotropic (Fermi contact) part and a dipolar one, and its principal values include both. The core's polarisation is included for O, and left out for the metals. The nuclear g-factors are 5.586 for ¹H, −0.758 for ¹⁷O, 1.231 for ¹¹⁵In, 1.344 for ⁶⁹Ga and 0.350 for ⁶⁷Zn, from PySCF's table. An atom's spin is that within its own sphere, so the atoms' spins add up to less than one, and H's small sphere holds only about 37% of a neutral H atom's. The spread is the share of the atoms over which the spin lies, by the participation ratio of their spins' sizes. The pattern's standard deviation is that in field of all the ESR lines together, resolved splittings included, from the couplings of all the cell's In, Ga and H, taken as those isotopes, over all directions, at a g of 2 and in a much greater field. It isn't one line's width, and where one nucleus gives most of it, ESR may see separate lines. In, Ga and Zn count as bonded to O within 2.65, 2.35 and 2.5 Å, and to H within 2.45, 2.2 and 2.25, and H to O within 1.3. Such a form is almost never the stable one, and many sites have none. Of about 2,100, 99% lay over the mean of the two neighbouring charges in HSE06, and a neutral H atom by 1.7 to 3.2 eV. In eight small radicals in r²SCAN, each element's largest principal values were on average within 3% of those of PySCF with all electrons. In another, whose spin lies in a p orbital of O, r²SCAN's isotropic part there was 50% too large, and HSE06's 4%. At a Zn with spin in its d shell, the core's term that is left out can exceed the isotropic coupling. In six defects' cells in r²SCAN, four k-points moved the largest isotropic coupling by at most 3%, though in three the gap closed, so a larger cell, which wasn't tried, might not hold the electron so. LAK's and HSE06's values are at r²SCAN's structure, and would differ at their own. No second code has repeated a film. Against the largest principal values at ten nuclei, of interstitial Zn in ZnSe, H in CaF₂, muonium in MgO and the radicals ZnH, GaO and InO, HSE06's median miss was 5%, with eight within 30%, which passes our bars of 15% and three quarters. r²SCAN's was 5%, and LAK's 6%. But the only Ga and In among them, in GaO and InO, were 46 and 68% too small in HSE06, 30 and 44% in r²SCAN, and 10 and 12% in LAK. We found no measured coupling of a vacancy, or in a film."], "members": [{"member": "cell 1, site 114, In 15 (3 O)", "r²SCAN": 6299.0, "LAK": 6641.0, "HSE06": 6527.0}, {"member": "cell 2, site 92, In 23 (4 O)", "r²SCAN": 3284.0, "LAK": 3253.0, "HSE06": 3514.0}, {"member": "cell 4, site 88, In 2 (5 O)", "note": "Its form is shallow in r²SCAN, and may ionise in a larger cell.", "r²SCAN": 3408.0, "LAK": 3467.0, "HSE06": 3670.0}, {"member": "cell 4, site 98, In 5 (5 O)", "r²SCAN": 2368.0, "LAK": 2353.0, "HSE06": 2605.0}, {"member": "cell 5, site 112, In 2 (5 O)", "note": "Its form is shallow in r²SCAN, and may ionise in a larger cell.", "r²SCAN": 2408.0, "LAK": 2452.0, "HSE06": 2690.0}, {"member": "cell 5, site 127, In 17 (5 O)", "r²SCAN": 1416.0, "LAK": 1342.0, "HSE06": 1550.0}, {"member": "cell 5, site 91, In 12 (4 O)", "note": "Its form is shallow in r²SCAN, and may ionise in a larger cell.", "r²SCAN": 2983.0, "LAK": 2990.0, "HSE06": 3432.0}, {"member": "cell 6, site 91, In 19 (4 O)", "note": "Its form is shallow in r²SCAN, and may ionise in a larger cell.", "r²SCAN": 5262.0, "LAK": 5217.0, "HSE06": 5772.0}, {"member": "cell 7, site 75, In 15 (4 O)", "r²SCAN": 2605.0, "LAK": 2513.0, "HSE06": 2753.0}, {"member": "cell 8, site 156, In 18 (5 O)", "note": "Its form is shallow in r²SCAN, and may ionise in a larger cell.", "r²SCAN": 2586.0, "LAK": 2661.0, "HSE06": 2993.0}, {"member": "cell 8, site 166, In 12 (5 O)", "note": "Its form is shallow in r²SCAN, and may ionise in a larger cell.", "r²SCAN": 4279.0, "LAK": 4376.0, "HSE06": 4698.0}], "agreement": {"margin": 10.0, "all methods": {"on_each_member's_sign": {"agree": 11, "disagree": 0}, "on_each_pair's_order": {"agree": 54, "disagree": 1}}, "LAK against r²SCAN": {"on_each_member's_sign": {"agree": 11, "disagree": 0}, "on_each_pair's_order": {"agree": 54, "disagree": 1}, "mean_difference": 33.4, "mean_absolute_difference_as_percent_of_the_mean_size": 2.4, "mean_absolute_difference_in_changes_between_members_as_percent_of_their_mean_size": 7.9}, "HSE06 against r²SCAN": {"on_each_member's_sign": {"agree": 11, "disagree": 0}, "on_each_pair's_order": {"agree": 54, "disagree": 1}, "mean_difference": 301.0, "mean_absolute_difference_as_percent_of_the_mean_size": 9.0, "mean_absolute_difference_in_changes_between_members_as_percent_of_their_mean_size": 9.2}}}]}